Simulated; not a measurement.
{"subject": "Segregation of Cu in place of Al to the coincidence interface of NiAl(110) with Si-terminated 3C-SiC(111)", "series": ["Guests in place of Al at the coincidence interface of NiAl(110) with Si-terminated 3C-SiC(111), in which the guest changes", "Cu in place of Al at the interfaces of NiAl (CsCl type), in which the other material or the faces that meet changes"], "method": "Plane-wave PAW r²SCAN, at a cutoff of 480 eV, with no spin–orbit coupling, zero-point energy or entropy. The periodic cell has 232 sites and one guest for every 1.16 nm² of the interface, 8.1 Å from its images. Its size is fixed, and its second interface, whose atoms are held, is 12.2 Å away across the NiAl. The learned potential PET-MAD proposed forms at the interface from 82 starts. r²SCAN relaxed 11 of those forms, mostly the likeliest to be lowest. The perfect crystal, in a cell of 128 sites, was searched likewise. Throughout, the perfect crystal included, the guest replaces one Al atom. It may prefer another sort of site, which isn't compared here. A guest beside a vacancy wasn't tried, and a large one may lie lower there. Nor was it tried on the sites of the SiC or inside that, where it may lie lower. Relaxations ran to 0.015 eV/Å, looser than the program's default, on 3 k-points with a Gaussian smearing of 0.25 eV. Each energy is a single point on 22 k-points, at a smearing of 0.15 eV, with a search for lower electronic states, extrapolated to no smearing. In those the program solves a few k-points and interpolates to the rest, which isn't its default, and the search's trials take a coarser mesh. The other cells' meshes are about as dense. The other methods are such single points on r²SCAN's lowest structures, scaled to their own volume of NiAl: PBEsol (390 eV, lengths × 0.9993) and RPBE (390 eV, lengths × 1.0186). Neighbours are an element's atoms up to 1.25 times as far as its nearest. A segregation energy is a form's energy less that of the guest's lowest form in the perfect crystal, so a negative one means that the interface binds it. Whether the guest would dissolve or precipitate isn't tested.", "known_errors": "In our tests on 6 cases at interfaces, twice the area moved the lowest segregation energy by 0.04 eV on average (8% of the mean size, and at most 0.11 eV), and the change in the work of separation by 0.07 eV on average (8% of the mean size, and at most 0.18 eV). Harder searches on other potentials found a form over 0.05 eV lower, in the bulk or at the interface, in none of 20 random cases, and on the faces in 4 of 20. None of those tests had a compound wire or SiO2. ", "lab_check": "Too few measurements could be compared to pass or fail our segregation energies at interfaces. Against the only one, a loosely measured enthalpy at Al's interface with Al₂O₃, r²SCAN bound the guest too weakly, by 57% of the measured size.", "clean_interface": {"method": "r²SCAN", "surface_cells_of_wire_and_partner": [10, 14], "angle_between_their_shortest_lattice_vectors_deg": 10.9, "wire_strain_percent": 0, "partner_principal_strains_percent": [1.4, -0.6], "wire_thickness_A": 12.2, "partner_thickness_A": 10.4, "wire_atoms_in_a_full_layer": 20, "wire_atoms_added_at_the_interface": 0, "wires_outer_layers": [{"atoms": 20, "spacing_from_the_partners_first_layer_A": 2.3}], "pairs_across_the_interface": {"Al-C": {"shortest_A": 3.08}, "Al-Si": {"shortest_A": 2.46, "within_2.78_A": {"pairs_per_nm2": 5.2, "mean_A": 2.58}}, "Ni-C": {"shortest_A": 2.21, "within_2.4_A": {"pairs_per_nm2": 0.9, "mean_A": 2.21}}, "Ni-Si": {"shortest_A": 2.33, "within_2.82_A": {"pairs_per_nm2": 11.2, "mean_A": 2.45}}}, "work_of_separation_J_m2": 3.04, "work_of_adhesion_against_a_perfect_face_J_m2": 3.04, "work_of_parting_one_layer_within_the_wire_J_m2": 3.46, "found_by": "learned potentials' searches over translations and the number of the wire's formula units, with the lowest forms relaxed in r²SCAN. The orientation and termination were chosen, and the interface was kept sharp."}, "in_the_perfect_crystal": [{"form": "in place of Al", "r²SCAN": {"site_without_the_guest": {"neighbours": "8 Ni at a mean 2.48 Å and 6 Al at a mean 2.86 Å", "Voronoi_volume_A3": 11.7}, "guest_to_neighbours_A": {"Ni": [2.5, 2.5, 2.51, 2.51, 2.51, 2.51, 2.51, 2.51], "Al": [2.82, 2.82, 2.82, 2.82, 2.82, 2.82]}, "guest_Voronoi_volume_A3": 11.9, "largest_move_of_the_host_A": 0.04, "guest_Bader_charge_e": -0.11, "guest_Hirshfeld_moment_muB": 0.0}, "PBEsol": {"guest_Hirshfeld_moment_muB": 0.0}, "RPBE": {"guest_Hirshfeld_moment_muB": 0.0}}], "at_the_interface": [{"form": "in place of Al, 1.2 Å from the plane", "such_places_per_nm2": 0.86, "r²SCAN": {"site_without_the_guest": {"neighbours": "6 Ni at a mean 2.50 Å, 2 Si at a mean 2.92 Å, 4 Al at a mean 2.82 Å and 2 C at a mean 3.49 Å", "Voronoi_volume_A3": 13.3}, "guest_to_neighbours_A": {"Si": [2.46], "Ni": [2.5, 2.5, 2.56, 2.57, 2.58, 2.58], "Al": [2.6, 2.68, 2.85, 2.94], "C": [3.13, 3.7, 3.8]}, "guest_Voronoi_volume_A3": 13.2, "largest_move_of_the_host_A": 0.13, "guest_Bader_charge_e": -0.25, "guest_Hirshfeld_moment_muB": 0.0, "segregation_energy_eV": -0.29}, "PBEsol": {"guest_Hirshfeld_moment_muB": 0.0}, "RPBE": {"guest_Hirshfeld_moment_muB": 0.0}}, {"form": "in place of Al, 1.2 Å from the plane (the roomiest site)", "such_places_per_nm2": 0.86, "r²SCAN": {"site_without_the_guest": {"neighbours": "6 Ni at a mean 2.53 Å, 1 Si at a mean 2.47 Å, 4 Al at a mean 2.86 Å and 3 C at a mean 3.55 Å", "Voronoi_volume_A3": 13.5}, "guest_to_neighbours_A": {"Si": [2.34], "Ni": [2.49, 2.53, 2.54, 2.55, 2.57, 2.58], "Al": [2.72, 2.84, 2.85, 2.85]}, "guest_Voronoi_volume_A3": 13.2, "largest_move_of_the_host_A": 0.09, "guest_Bader_charge_e": -0.29, "guest_Hirshfeld_moment_muB": 0.0, "segregation_energy_eV": -0.25}}, {"form": "in place of Al, 1.2 Å from the plane", "such_places_per_nm2": 0.86, "r²SCAN": {"site_without_the_guest": {"neighbours": "6 Ni at a mean 2.49 Å, 4 Al at a mean 2.81 Å, 3 Si at a mean 3.08 Å and 3 C at a mean 3.58 Å", "Voronoi_volume_A3": 13.2}, "guest_to_neighbours_A": {"Ni": [2.51, 2.52, 2.53, 2.55, 2.55, 2.63], "Si": [2.66, 2.97], "Al": [2.72, 2.73, 2.73, 2.8], "C": [3.16, 3.62, 3.82]}, "guest_Voronoi_volume_A3": 13.3, "largest_move_of_the_host_A": 0.13, "guest_Bader_charge_e": -0.14, "guest_Hirshfeld_moment_muB": 0.0, "segregation_energy_eV": -0.24}}, {"form": "in place of Al, 1.2 Å from the plane", "such_places_per_nm2": 0.86, "r²SCAN": {"site_without_the_guest": {"neighbours": "6 Ni at a mean 2.48 Å, 3 Si at a mean 3.06 Å, 4 Al at a mean 2.82 Å and 1 C at a mean 3.10 Å", "Voronoi_volume_A3": 13.0}, "guest_to_neighbours_A": {"Si": [2.49], "Ni": [2.51, 2.53, 2.54, 2.55, 2.55, 2.58], "Al": [2.62, 2.68, 2.86, 2.92], "C": [3.08, 3.72]}, "guest_Voronoi_volume_A3": 13.1, "largest_move_of_the_host_A": 0.19, "guest_Bader_charge_e": -0.21, "guest_Hirshfeld_moment_muB": 0.0, "segregation_energy_eV": -0.23}}, {"form": "in place of Al, 1.2 Å from the plane", "such_places_per_nm2": 0.86, "r²SCAN": {"site_without_the_guest": {"neighbours": "6 Ni at a mean 2.53 Å, 1 Si at a mean 2.46 Å and 4 Al at a mean 2.86 Å", "Voronoi_volume_A3": 13.5}, "guest_to_neighbours_A": {"Si": [2.33], "Ni": [2.5, 2.5, 2.51, 2.56, 2.57, 2.57], "Al": [2.74, 2.74, 2.84, 2.93]}, "guest_Voronoi_volume_A3": 13.0, "largest_move_of_the_host_A": 0.1, "guest_Bader_charge_e": -0.32, "guest_Hirshfeld_moment_muB": 0.0, "segregation_energy_eV": -0.21}}, {"form": "in place of Al, 1.2 Å from the plane", "such_places_per_nm2": 0.86, "r²SCAN": {"site_without_the_guest": {"neighbours": "6 Ni at a mean 2.48 Å, 2 Si at a mean 2.90 Å, 4 Al at a mean 2.84 Å and 3 C at a mean 3.63 Å", "Voronoi_volume_A3": 13.1}, "guest_to_neighbours_A": {"Si": [2.41], "Ni": [2.46, 2.52, 2.53, 2.54, 2.55, 2.56], "Al": [2.68, 2.69, 2.9, 2.91], "C": [3.16, 3.6, 3.84]}, "guest_Voronoi_volume_A3": 13.0, "largest_move_of_the_host_A": 0.13, "guest_Bader_charge_e": -0.23, "guest_Hirshfeld_moment_muB": 0.0, "segregation_energy_eV": -0.2}}, {"form": "in place of Al, 3.2 Å from the plane (the tightest site)", "such_places_per_nm2": 0.86, "r²SCAN": {"site_without_the_guest": {"neighbours": "8 Ni at a mean 2.46 Å and 6 Al at a mean 2.86 Å", "Voronoi_volume_A3": 11.5}, "guest_to_neighbours_A": {"Ni": [2.42, 2.43, 2.44, 2.47, 2.48, 2.49, 2.51, 2.54], "Al": [2.8, 2.81, 2.81, 2.84, 2.86, 2.86]}, "guest_Voronoi_volume_A3": 11.6, "largest_move_of_the_host_A": 0.05, "guest_Bader_charge_e": -0.11, "guest_Hirshfeld_moment_muB": 0.0, "segregation_energy_eV": 0.08}}], "lowest_form": {"segregation_energy_eV": {"r²SCAN": -0.29, "PBEsol": -0.26, "RPBE": -0.24}, "agreement": "The methods agree on the sign. In r²SCAN, PBEsol and RPBE the interface binds the guest. They span 0.05 eV, or 17% of the largest."}, "cohesion": {"method": "The cell is parted between its two materials by 13 Å of vacuum, with a dipole correction, and relaxed. The change in the work of separation is the guest's energy on the faces less that in its lowest form at the interface (Rice and Wang's measure), so a positive one strengthens it and a negative one embrittles it. This is ideal brittle parting, with no plasticity, and it matters only as far as the guest gathers there. r²SCAN relaxed 4 of the potential's forms on the faces. The two materials stay joined at the cell's second interface.", "lab_check": "This sort missed its lab check, of the sign of a guest's effect on adhesion. With the guest in the lowest form that counted on either face, r²SCAN (in some cases r²SCAN+rVV10) had the right sign in 12 of 13 cases where it lowers a measured adhesion, and in 6 of 11 where it raises one (3 of 11 before we found values on oxides' faces unsound, and stopped counting them). With the guest kept on the wire's face those were 9 of 13 and 9 of 11. Most of the measurements are loose, and a bare face can be far more reactive than a real one.", "doubts": ["Some of these results are doubtful; see the notes after them."], "with_the_guest_on_the_face_of_the_wire": {"form": "in place of Al, 2.2 Å beneath the outermost plane of the face of NiAl", "r²SCAN": {"site_without_the_guest": {"neighbours": "8 Ni at a mean 2.46 Å and 6 Al at a mean 2.88 Å", "Voronoi_volume_A3": 11.6}, "guest_to_neighbours_A": {"Ni": [2.42, 2.42, 2.46, 2.48, 2.5, 2.5, 2.5, 2.51], "Al": [2.76, 2.78, 2.83, 2.86, 2.92, 2.92]}, "guest_Voronoi_volume_A3": 11.6, "largest_move_of_the_host_A": 0.05, "guest_Bader_charge_e": -0.1, "guest_Hirshfeld_moment_muB": 0.0, "change_in_work_function_eV": 0.0, "segregation_energy_eV": 0.1}, "PBEsol": {"guest_Hirshfeld_moment_muB": 0.0}, "RPBE": {"guest_Hirshfeld_moment_muB": 0.0}, "change_in_work_of_separation_eV_per_guest": {"r²SCAN": 0.39, "PBEsol": 0.36, "RPBE": 0.35}, "at_this_coverage": {"r²SCAN": {"J_m2": 0.05, "percent_of_the_clean_work": 1.8}}, "agreement": "The methods agree on the sign. In r²SCAN, PBEsol and RPBE it raises the work of separation of the interface. They span 0.04 eV, or 10% of the largest."}, "with_the_guest_on_the_face_of_the_other_material": {"form": "1.7 Å beyond the outermost plane of the face of SiC, with one Al site left empty on the other face", "r²SCAN": {"site_without_the_guest": {"neighbours": "6 Ni at a mean 2.51 Å and 4 Al at a mean 2.89 Å"}, "guest_to_neighbours_A": {"Si": [2.41, 2.42, 2.43], "C": [2.98, 3.0, 3.01]}, "largest_move_of_the_host_A": 0.11, "guest_Bader_charge_e": -0.12, "guest_Hirshfeld_moment_muB": 0.48, "change_in_work_function_eV": -0.29, "segregation_energy_eV": 1.83}, "PBEsol": {"guest_Hirshfeld_moment_muB": 0.48}, "RPBE": {"guest_Hirshfeld_moment_muB": 0.46}, "change_in_work_of_separation_eV_per_guest": {"r²SCAN": 2.11, "PBEsol": 1.9, "RPBE": 1.38}, "at_this_coverage": {"r²SCAN": {"J_m2": 0.29, "percent_of_the_clean_work": 9.6}}, "agreement": "The methods agree on the sign. In r²SCAN, PBEsol and RPBE it raises the work of this parting, which isn't the easiest. They span 0.73 eV, or 35% of the largest."}, "notes_on_the_results": {"doubts": ["In r²SCAN, PBEsol and RPBE, on the faces, the cell without the guest is magnetic, and the guest can change its moments."]}}, "structure": {"about": "The lowest form at the interface, relaxed in r²SCAN, in Å, from the guest outwards. The interface is normal to z.", "cell": [[0.0, 8.099, 0.0], [-14.318, 0.0, 0.0], [-0.861, 0.556, 22.527]], "atoms": "Cu 0.00 0.00 0.00; Si 0.02 -0.77 2.33; Ni -1.45 0.17 -2.04; Ni -1.48 -2.01 0.25; Ni -1.35 2.18 -0.05; Ni 1.42 0.20 -2.14; Ni 1.42 -2.01 0.77; Ni 1.48 2.11 0.01; Al 0.01 -1.84 -1.83; Al 2.68 0.11 -0.05; Al -2.84 0.19 -0.02; Al 0.01 2.14 -2.01; C 0.38 0.97 2.95; Si -0.99 2.11 2.25; Si 2.06 1.56 2.27; C -1.64 -1.35 3.03; C 1.44 -1.91 2.96; Si -3.02 -0.21 2.42; Al 2.77 -1.87 -2.00; Al -2.86 -1.87 -1.92; Al 0.01 -3.94 -0.01; Al -0.05 0.16 -4.07; Al 2.86 2.20 -2.00; Al -2.87 2.19 -2.00; Si 3.19 -1.37 2.30; C -2.66 1.54 3.00; Si -1.96 -3.07 2.37; Ni 4.12 -1.79 0.00; Si 1.10 -3.69 2.42; C 3.45 0.39 2.95; Ni -1.43 -1.87 -3.95; Ni 1.38 -1.84 -3.98; Ni -1.37 -3.92 -2.04; Ni 4.19 0.16 -2.05; Ni 1.41 -3.95 -2.09; Ni -4.33 0.16 -1.95; Al 2.80 -3.90 -0.04; Ni -1.44 2.19 -4.03; Ni -4.42 -1.94 0.03; Ni 4.27 2.25 0.23; Ni 1.42 2.18 -4.08; Ni -4.28 2.27 -0.01; Al -2.86 -3.94 -0.02; C -0.61 3.85 2.98; Al -2.90 0.16 -4.01; Si 0.40 0.97 4.85; Al 2.83 0.17 -4.10; C 2.46 3.27 3.00; Si -4.04 2.65 2.30; Si -1.64 -1.35 4.92; Si 1.43 -1.92 4.87; Al 5.61 0.21 -0.05; Al 0.00 -3.88 -4.08; C -4.72 -0.78 3.04; C -1.29 0.40 5.51; Si 5.15 1.00 2.36; C 1.77 -0.18 5.47; Si -2.66 1.55 4.88; Al -5.80 0.20 -0.01; C 4.53 -2.54 2.93; Si 3.46 0.39 4.85; C -3.67 -3.68 2.97; C -0.26 -2.51 5.50; Ni 4.20 -3.83 -2.06; Si -5.01 -2.50 2.31; Si 4.18 3.77 2.35; Ni -4.32 -3.87 -2.04; Ni 4.23 -1.84 -4.08; Ni -4.32 -1.87 -3.97; C 0.75 2.70 5.49; Si -0.61 3.85 4.87; Al 5.61 -1.83 -2.05; Ni 1.40 0.20 -6.09; Ni -1.48 0.20 -6.08; Ni 4.25 2.19 -4.04; Al -2.87 -3.87 -4.00; Ni -4.35 2.22 -3.98; Al 2.82 -3.87 -4.12; Al -0.05 -1.84 -6.07; Si 2.46 3.27 4.88; Al 5.64 2.22 -1.97; Al -5.80 -1.84 -1.98; Al -0.02 2.22 -6.08; Al -5.80 2.21 -1.96; Si -6.08 0.39 2.42; C -3.34 -1.93 5.53; C -5.72 2.12 3.05; C -2.31 3.29 5.51; Al 5.63 -3.84 -0.05; Si -4.71 -0.78 4.92; C 2.80 -3.07 5.47; C 5.54 2.69 3.05; Si 6.24 -1.94 2.25; Al -2.89 -1.83 -6.01; Al -5.79 -3.86 -0.02; Al 2.79 -1.85 -6.11; Al 5.68 0.19 -4.05; C 3.83 2.12 5.50; Al -2.91 2.20 -6.01; Al -5.77 0.18 -4.01; Si 4.51 -2.52 4.85; C -4.35 0.97 5.53; Al 2.86 2.22 -6.12; Si -3.68 -3.67 4.87; Ni 6.93 -1.83 -0.04; C 6.52 -0.19 2.98; Ni -1.46 -3.89 -6.04; Ni 7.06 0.18 -1.99; C 4.83 -0.77 5.48; Ni 1.40 -3.89 -6.16; Ni 4.26 0.17 -6.09; Ni -4.33 0.18 -6.05; Ni 7.09 2.34 0.10; Si -1.29 0.40 7.39; Si 1.78 -0.17 7.36; Si -0.27 -2.50 7.40; Si -5.72 2.12 4.91; Si 5.54 2.70 4.91; Si 0.76 2.71 7.38; Al 5.65 -3.87 -4.08; C -6.73 -3.11 2.94; C 0.09 -0.75 7.98; Al -5.80 -3.87 -4.01; Al -0.07 0.23 -8.08; Si -7.08 3.21 2.34; Si 6.54 -0.19 4.88; Ni 7.06 -3.82 -2.04; Ni -4.33 -3.87 -5.96; C -0.94 2.15 8.01; Ni 7.09 -1.84 -4.03; Si -3.33 -1.92 7.44; C 2.13 1.56 7.99; Si -2.31 3.30 7.40; Ni 7.09 2.21 -3.99; Ni 4.26 -3.85 -6.18; Si 2.79 -3.07 7.37; Ni -1.53 -1.78 -8.13; Ni 1.33 -1.81 -8.18; Ni -1.49 2.27 -8.05; Al -5.75 -1.84 -6.03; Al 5.68 -1.85 -6.09; Ni 1.41 2.24 -8.14; C -6.41 -1.35 5.52; C -2.99 -0.17 8.03; Si 3.83 2.13 7.39; Al 2.83 0.19 -8.11; Al -2.93 0.21 -8.08; C -5.37 3.87 5.52; Al 5.70 2.20 -6.09; Al -5.78 2.19 -6.02; Si -4.35 0.97 7.41; C 3.14 -1.33 7.98; C 5.88 -3.65 5.50; C -1.97 -3.08 8.05; Si 4.84 -0.76 7.38; Si -6.74 -3.09 4.86; C 1.10 -3.65 8.01; C 6.90 1.54 5.53; Al -0.07 -3.81 -8.12; Al -2.92 -3.83 -7.96; Ni 7.13 0.16 -6.07; Ni 4.25 -1.86 -8.14; C -4.01 2.73 8.02; Ni -4.35 -1.85 -8.09; Ni -4.31 2.22 -8.04; Al 2.83 -3.86 -8.23; Ni 4.32 2.19 -8.20; C 5.20 0.97 8.01; C 4.16 3.89 8.00; C -5.04 -2.49 8.09; Si 0.10 -0.73 9.87; Si -6.40 -1.34 7.42; Al -5.73 0.15 -8.08; Al 5.73 0.14 -8.09; Si -5.38 3.88 7.41; C -6.05 0.40 8.04; Ni 7.11 -3.85 -6.06; Ni 1.33 0.30 -10.03; Si 5.87 -3.65 7.39; Ni -1.53 0.39 -10.02; Si -0.92 2.12 9.90; Si 2.14 1.54 9.89; Al -0.19 -1.72 -10.13; C 6.20 -1.91 8.03; Al -0.05 2.34 -10.08; Si -2.95 -0.14 9.93; Si 3.13 -1.32 9.87; C 0.44 0.99 10.49; Al -5.73 -3.89 -7.98; Si -7.42 1.55 7.41; Si -1.94 -3.07 9.97; Si 1.12 -3.65 9.91; C -1.59 -1.31 10.46; Al 2.73 -1.78 -10.15; Al -2.97 -1.77 -10.10; Al 5.74 -3.90 -8.16; Al -2.89 2.27 -10.07; Al 2.88 2.19 -10.14; C 1.44 -1.90 10.50; Ni -1.70 -3.80 -9.97; Ni 4.31 0.07 -10.03; Ni 1.26 -3.77 -10.19; Ni 7.16 -1.91 -8.10; C -2.64 1.59 10.54; Si -4.01 2.72 9.89; C 3.49 0.40 10.49; Ni 7.19 2.16 -8.14; Ni -4.32 0.18 -10.19; C -7.07 3.30 8.03; Si 5.18 0.97 9.91; C 2.48 3.31 10.49; C -0.57 3.87 10.59; Si 4.16 3.89 9.90; Ni -4.31 -3.87 -9.90; Si -5.04 -2.50 10.01; C -4.67 -0.72 10.58; Si -6.07 0.42 9.93; C 4.48 -2.46 10.56; Al -5.65 2.11 -10.06; Al 5.69 -1.93 -10.16; Ni 4.43 -3.96 -10.20; Si 6.19 -1.91 9.92; C -3.66 -3.66 10.66; Al -5.74 -1.88 -10.21; Al 5.85 2.09 -10.15; C 5.51 2.73 10.44; C -5.71 2.14 10.57; Ni 7.19 -0.02 -10.01; C 6.57 -0.18 10.55; Si -7.11 3.32 9.92; C -6.77 -3.04 10.61; Ni 7.41 -3.93 -10.01"}, "run_times": ["relaxations with the learned potential PET-MAD, which propose the guest's sites, 3 runs (128 to 232 atoms): 65 to 310 s each on 16 vCPUs (AMD EPYC, Intel Xeon).", "r²SCAN relaxation, 15 runs (128 to 232 atoms): 86 to 867 s each on 8 vCPUs (AMD EPYC, Intel Xeon).", "r²SCAN single point, with a search for lower electronic states, in the DFT code, 4 runs (128 to 232 atoms): 30 to 196 s each on one H200.", "PBEsol stresses of the perfect crystal, for its lattice, in the DFT code (2 atoms): 5 s on 16 vCPUs (AMD EPYC).", "PBEsol single point, with a search for lower electronic states, in the DFT code, 2 runs (128 to 232 atoms): 104 to 426 s each on 16 vCPUs (AMD EPYC 9755, Intel Xeon).", "PBEsol single point, with a search for lower electronic states, in the DFT code, 3 runs (128 to 232 atoms): 18 to 26 s each on one H200.", "RPBE stresses of the perfect crystal, for its lattice, in the DFT code (2 atoms): 7 s on 16 vCPUs (AMD EPYC).", "RPBE single point, with a search for lower electronic states, in the DFT code, 2 runs (128 to 232 atoms): 96 to 498 s each on 16 vCPUs (Intel Xeon).", "RPBE single point, with a search for lower electronic states, in the DFT code, 3 runs (128 to 232 atoms): 18 to 26 s each on one H200.", "r²SCAN single point, with a search for lower electronic states, in the DFT code, 8 runs (232 atoms): 597 to 1,788 s each on 16 vCPUs (AMD EPYC, Intel Xeon).", "r²SCAN relaxation, 2 runs (232 atoms): 18 to 28 s each on one H200.", "r²SCAN relaxation, 6 runs (232 atoms): 357 to 693 s each on 16 vCPUs (AMD EPYC, Intel Xeon, Intel Xeon 6975P-C).", "r²SCAN relaxation, 2 runs (232 atoms): 27 to 28 s each on one H100.", "r²SCAN single point, with a search for lower electronic states, in the DFT code, 6 runs (232 atoms): 102 to 146 s each on one H100.", "PBEsol single point, with a search for lower electronic states, in the DFT code, 3 runs (232 atoms): 26 to 35 s each on one H100.", "RPBE single point, with a search for lower electronic states, in the DFT code, 3 runs (232 atoms): 26 to 37 s each on one H100."]}